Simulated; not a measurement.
{"material": "TaV₂ on SiGe(110)", "family": "metallic compounds on silicon and germanium", "design": {"semiconductor": "SiGe", "face": "(110)", "contact": "TaV2"}, "name": "TaV₂ on SiGe(110)", "semiconductor": "SiGe", "semiconductor_face": "(110)", "contact": "TaV2", "contact_structure": "relaxed from COD 1527465", "contact_space_group": "Fd-3m", "spin": "none, so any magnetic order is left out", "terminating_element": null, "segregated_element": null, "method": "Periodic cells of alternating semiconductor and contact, each with two interfaces and its own orientation of the contact, which takes the strain. The learned potential PET-MAD chose each cell's endings and arrangement. Our DFT code then relaxed all but the semiconductor's middle in r²SCAN (PAW, 480 eV). A barrier joins r²SCAN's Fermi level to the bulk's HSE06 band edges through the electrostatic potential in that middle, with spin–orbit coupling in the valence edge. It and the interface energy are means of the cell's two interfaces. The interface energy is against the bulk semiconductor and the strained contact, whose strain energy is the learned potential's, at the chemical potentials given, which are in the middle of any range that is left free, and against the pure element for any added atoms. That with no reservoir has each cell at the potentials that favour it least, of those that the two crystals allow. A relaxation has settled once its forces are under 0.12 eV/Å and the next step promises under 0.03 eV, or once they are under 0.35 eV/Å and two steps have gained under 0.03 eV.", "check_against_measurements": {"summary": "This method failed its comparison with measurements on such contacts. Against published barriers of 12 compound contacts on Si and Ge, half of them sputtered nitrides and most with one reading, it was 0.30 eV off (root mean square). The difference between two contacts was 0.36 eV off, which is worse than the 0.26 eV of predicting none, and had the right sign in only 7 of 18 pairs that differ by 0.2 eV or more. Three of the nitrides, including the worst miss, had an amorphous layer at the interface, which the calculation lacks, but it fails without them too. SiGe and interface energies are unchecked. So these values are this method's, and aren't known to be a real contact's.", "properties": {}}, "notes": ["every interface is clean and at 0 K; the search lets the outer 3 to 4 Å of each crystal mix, which for a reactive metal can take up most or all of the contact, as that may be only 11 Å thick", "the search is short and can miss the lowest arrangement, and the barriers have no image lowering or band bending", "the k-mesh is shifted to leave out the zone's centre, so states at a band's very edge aren't sampled; a negative barrier means that the Fermi level lies in the band, and its size is rough", "VASP supplied the band edges' small steps from the k-mesh to the true extrema, and the spin–orbit shift", "SiGe is an ordered crystal, which stands for the alloy with equal parts"], "caution": "Some of these results are doubtful; see the notes after them.", "electron_barrier_eV": 0.6, "hole_barrier_eV": 0.43, "hse06_band_gap_eV": 1.03, "interface_energy_J_per_m2": 0.35, "interface_energy_with_no_reservoir_J_per_m2": 0.45, "values_are": "means over the cells", "cells_without_a_result": 0, "barrier_standard_error_eV": 0.14, "barrier_standard_error_is": "from the 0.14 eV by which such a contact's cells usually scatter", "chemical_potentials_against_the_elements_eV": {"Si": 0.01, "Ge": 0.01, "Ta": -0.19, "V": -0.09}, "cells": [{"contact_face": "(110)", "contact_strains_percent": [-4.4, -4.4], "area_angstrom2": 65.2, "formula": "Ge40Si42Ta23V38", "electron_barrier_eV": 0.6, "hole_barrier_eV": 0.43, "interface_energy_J_per_m2": 0.35, "depth_of_the_deepest_atom_whose_bonding_differs_from_the_bulks_angstrom": 5.9, "k_mesh": [4, 4, 1], "largest_force_eV_per_angstrom": 0.096, "relaxation_settled": true, "thickest_mixed_layer_angstrom": 1.8, "contact_atoms": 61, "contact_atoms_over_3.6_angstrom_from_the_semiconductors": 34, "structure_from_the_learned_potential": {"lattice_angstrom": [[3.921, 5.545, 0.0], [-7.841, 5.545, 0.0], [4.471, 0.082, 38.941]], "species": ["V", "V", "V", "V", "V", "Ta", "V", "V", "Ta", "Ta", "V", "Ta", "Si", "Si", "V", "V", "Si", "Ge", "Ge", "Ta", "Ge", "Si", "Si", "Ge", "Si", "Ge", "Ge", "Ge", "Si", "Ge", "Ge", "Si", "Si", "Si", "Si", "Si", "Ge", "Ge", "Ge", "Si", "Si", "Si", "Ge", "Ge", "Ge", "Si", "Si", "Si", "Ge", "Ge", "Ge", "Si", "Si", "Si", "Ge", "Ge", "Ge", "Si", "Si", "Si", "Ge", "Ge", "Ge", "Si", "Si", "Si", "Ge", "Ge", "Ge", "Si", "Si", "Si", "Ge", "Ge", "Ge", "Si", "Si", "Si", "Ge", "Ge", "Ge", "Ge", "Ge", "Si", "Ge", "Si", "Si", "Si", "Ta", "Ge", "Si", "Ta", "Ge", "Si", "Ge", "Si", "Ge", "Si", "Si", "V", "V", "V", "Ta", "Ta", "V", "Ta", "Ta", "V", "V", "V", "V", "Ta", "Ta", "Ta", "Ta", "V", "V", "V", "V", "V", "V", "V", "V", "Ta", "Ta", "Ta", "Ta", "V", "V", "V", "V", "V", "V", "V", "V", "Ta", "Ta", "Ta", "Ta", "V", "V", "V", "V"], "cartesian_positions_angstrom": [[-6.329, 5.868, -17.345], [1.538, 4.514, -17.328], [-2.384, 7.257, -17.288], [-2.419, 3.106, -17.289], [-4.336, 6.563, -16.084], [0.057, 6.586, -16.068], [1.536, 2.431, -16.01], [-0.457, 3.796, -15.99], [-0.912, 1.075, -16.056], [-3.869, 9.319, -16.049], [-2.396, 5.159, -15.95], [-4.867, 3.796, -16.028], [-6.368, 5.734, -14.875], [1.58, 4.668, -14.863], [-2.573, 3.037, -14.477], [-2.304, 7.309, -14.426], [-3.876, 5.262, -13.96], [-4.804, 7.847, -13.899], [-0.85, 5.258, -13.83], [0.173, 2.55, -13.647], [3.425, 5.576, -13.422], [-2.022, 8.216, -12.052], [-1.925, 2.662, -11.926], [-3.971, 4.068, -11.854], [-5.887, 8.293, -11.695], [-0.118, 4.265, -11.624], [-3.912, 9.656, -11.523], [-1.988, 6.994, -9.931], [-3.868, 5.503, -9.893], [1.975, 6.956, -9.845], [-5.846, 6.867, -9.774], [-0.014, 5.643, -9.733], [-3.925, 11.118, -9.687], [-1.963, 8.313, -7.898], [-1.965, 2.782, -7.87], [-5.861, 8.31, -7.844], [-3.918, 4.165, -7.887], [0.008, 4.152, -7.839], [-3.915, 9.702, -7.78], [-3.918, 5.539, -5.902], [-7.839, 5.557, -5.853], [0.003, 5.548, -5.881], [-1.957, 6.937, -5.909], [-5.875, 6.931, -5.878], [1.963, 6.94, -5.895], [-1.96, 8.317, -3.921], [-5.881, 8.317, -3.921], [-1.96, 2.772, -3.921], [-3.921, 4.158, -3.921], [-3.921, 9.703, -3.921], [0.0, 4.158, -3.921], [-3.921, 5.545, -1.96], [0.0, 0.0, -1.96], [0.0, 5.545, -1.96], [-1.96, 6.931, -1.96], [-5.881, 6.931, -1.96], [1.96, 6.931, -1.96], [-1.96, 8.317, 0.0], [-5.881, 8.317, 0.0], [-1.96, 2.772, 0.0], [-3.921, 4.158, 0.0], [-3.921, 9.703, 0.0], [0.0, 4.158, 0.0], [-3.921, 5.545, 1.96], [-7.841, 5.545, 1.96], [0.0, 5.545, 1.96], [-1.96, 6.931, 1.96], [-5.881, 6.931, 1.96], [1.96, 6.931, 1.96], [-1.96, 8.317, 3.921], [1.96, 2.772, 3.921], [-1.96, 2.772, 3.921], [-3.921, 4.158, 3.921], [-3.921, 9.703, 3.921], [0.0, 4.158, 3.921], [-3.91, 5.577, 5.842], [-7.869, 5.514, 5.89], [0.012, 5.579, 5.944], [-1.974, 6.99, 5.915], [-5.89, 6.879, 5.845], [2.026, 6.992, 5.996], [-0.446, 3.525, 7.372], [-3.771, 4.213, 7.788], [1.83, 2.746, 7.751], [-4.034, 9.711, 7.92], [-1.98, 8.408, 7.946], [-0.504, 5.984, 8.359], [1.889, 7.131, 8.622], [-1.86, 4.011, 9.559], [-6.226, 6.769, 9.636], [-4.018, 5.516, 9.925], [-0.365, 8.014, 9.997], [0.555, 5.127, 10.338], [-4.478, 11.106, 9.934], [-3.163, 7.954, 10.247], [-1.767, 2.081, 11.307], [-1.891, 5.85, 11.384], [-5.957, 8.52, 11.37], [-5.642, 4.617, 11.388], [2.123, 5.266, 12.26], [-3.84, 9.39, 12.278], [0.171, 6.68, 12.501], [-0.353, 3.888, 12.565], [-7.275, 6.579, 12.432], [-1.832, 8.033, 12.512], [-3.347, 3.869, 12.534], [-4.304, 6.678, 12.587], [-1.826, 1.803, 13.778], [-5.76, 8.736, 13.79], [-1.848, 5.952, 13.861], [-5.784, 4.574, 13.814], [0.618, 5.265, 15.07], [-4.297, 10.81, 15.044], [-0.367, 8.047, 15.095], [-3.322, 8.041, 15.083], [0.112, 2.477, 15.07], [-1.841, 3.877, 15.102], [-5.784, 6.646, 15.085], [-3.813, 5.269, 15.116], [-1.842, 5.96, 16.429], [-5.77, 8.731, 16.401], [-1.838, 1.796, 16.408], [-5.772, 4.577, 16.417], [-0.367, 3.883, 17.707], [-4.296, 6.667, 17.706], [-7.245, 6.646, 17.703], [-3.317, 3.87, 17.71], [0.122, 6.648, 17.707], [-3.812, 9.428, 17.701], [-1.847, 8.042, 17.707], [2.076, 5.264, 17.701], [-5.765, 4.58, 18.996], [-1.845, 1.796, 19.016], [-1.849, 5.957, 18.994], [-5.768, 8.735, 19.014], [-0.372, 8.044, 20.326], [-4.292, 10.814, 20.338], [0.604, 5.254, 20.326], [-3.321, 8.043, 20.322], [-3.802, 5.269, 20.312], [0.108, 2.493, 20.34], [-5.764, 6.666, 20.32], [-1.853, 3.869, 20.333]]}, "structure_relaxed_in_r2scan": {"lattice_angstrom": [[3.921, 5.545, 0.0], [-7.841, 5.545, 0.0], [4.49, 0.091, 38.973]], "species": ["V", "V", "V", "V", "V", "Ta", "V", "V", "Ta", "Ta", "V", "Ta", "Si", "Si", "V", "V", "Si", "Ge", "Ge", "Ta", "Ge", "Si", "Si", "Ge", "Si", "Ge", "Ge", "Ge", "Si", "Ge", "Ge", "Si", "Si", "Si", "Si", "Si", "Ge", "Ge", "Ge", "Si", "Si", "Si", "Ge", "Ge", "Ge", "Si", "Si", "Si", "Ge", "Ge", "Ge", "Si", "Si", "Si", "Ge", "Ge", "Ge", "Si", "Si", "Si", "Ge", "Ge", "Ge", "Si", "Si", "Si", "Ge", "Ge", "Ge", "Si", "Si", "Si", "Ge", "Ge", "Ge", "Si", "Si", "Si", "Ge", "Ge", "Ge", "Ge", "Ge", "Si", "Ge", "Si", "Si", "Si", "Ta", "Ge", "Si", "Ta", "Ge", "Si", "Ge", "Si", "Ge", "Si", "Si", "V", "V", "V", "Ta", "Ta", "V", "Ta", "Ta", "V", "V", "V", "V", "Ta", "Ta", "Ta", "Ta", "V", "V", "V", "V", "V", "V", "V", "V", "Ta", "Ta", "Ta", "Ta", "V", "V", "V", "V", "V", "V", "V", "V", "Ta", "Ta", "Ta", "Ta", "V", "V", "V", "V"], "cartesian_positions_angstrom": [[-6.357, 5.836, -17.335], [1.531, 4.505, -17.341], [-2.402, 7.251, -17.282], [-2.442, 3.071, -17.288], [-4.354, 6.527, -16.044], [0.022, 6.578, -16.081], [1.514, 2.414, -16.022], [-0.481, 3.778, -15.997], [-0.937, 1.061, -16.064], [-3.876, 9.276, -16.035], [-2.415, 5.147, -15.991], [-4.86, 3.773, -16.035], [-6.418, 5.716, -14.867], [1.58, 4.656, -14.866], [-2.544, 2.957, -14.509], [-2.301, 7.32, -14.448], [-3.8, 5.246, -13.933], [-4.8, 7.808, -13.867], [-0.897, 5.263, -13.842], [0.141, 2.603, -13.63], [3.355, 5.627, -13.395], [-2.021, 8.226, -12.043], [-1.915, 2.691, -11.869], [-3.965, 4.074, -11.826], [-5.862, 8.3, -11.671], [-0.097, 4.251, -11.592], [-3.904, 9.677, -11.532], [-1.988, 7.006, -9.917], [-3.864, 5.509, -9.849], [1.97, 6.96, -9.821], [-5.838, 6.874, -9.763], [-0.012, 5.649, -9.705], [-3.923, 11.131, -9.682], [-1.962, 8.318, -7.886], [-1.963, 2.784, -7.853], [-5.86, 8.317, -7.84], [-3.916, 4.163, -7.86], [0.007, 4.154, -7.829], [-3.912, 9.711, -7.78], [-3.917, 5.545, -5.891], [-7.838, 5.556, -5.851], [0.004, 5.546, -5.877], [-1.955, 6.94, -5.905], [-5.876, 6.937, -5.878], [1.963, 6.938, -5.889], [-1.96, 8.317, -3.921], [-5.881, 8.317, -3.921], [-1.96, 2.772, -3.921], [-3.921, 4.158, -3.921], [-3.921, 9.703, -3.921], [0.0, 4.158, -3.921], [-3.921, 5.545, -1.96], [0.0, 0.0, -1.96], [0.0, 5.545, -1.96], [-1.96, 6.931, -1.96], [-5.881, 6.931, -1.96], [1.96, 6.931, -1.96], [-1.96, 8.317, 0.0], [-5.881, 8.317, 0.0], [-1.96, 2.772, 0.0], [-3.921, 4.158, 0.0], [-3.921, 9.703, 0.0], [0.0, 4.158, 0.0], [-3.921, 5.545, 1.96], [-7.841, 5.545, 1.96], [0.0, 5.545, 1.96], [-1.96, 6.931, 1.96], [-5.881, 6.931, 1.96], [1.96, 6.931, 1.96], [-1.96, 8.317, 3.921], [1.96, 2.772, 3.921], [-1.96, 2.772, 3.921], [-3.921, 4.158, 3.921], [-3.921, 9.703, 3.921], [0.0, 4.158, 3.921], [-3.913, 5.573, 5.847], [-7.868, 5.522, 5.887], [-0.008, 5.554, 5.868], [-1.979, 6.984, 5.912], [-5.891, 6.889, 5.856], [1.976, 6.947, 5.968], [-0.368, 3.621, 7.348], [-3.776, 4.184, 7.786], [1.88, 2.777, 7.759], [-3.984, 9.739, 7.92], [-1.955, 8.396, 7.934], [-0.497, 5.982, 8.349], [1.864, 7.123, 8.518], [-1.837, 3.985, 9.542], [-6.244, 6.812, 9.645], [-4.046, 5.448, 9.948], [-0.366, 7.974, 10.024], [0.538, 5.194, 10.382], [-4.499, 11.112, 9.923], [-3.166, 7.988, 10.293], [-1.781, 2.095, 11.302], [-1.896, 5.867, 11.363], [-5.918, 8.534, 11.363], [-5.651, 4.562, 11.385], [2.129, 5.28, 12.288], [-3.845, 9.4, 12.347], [0.18, 6.672, 12.532], [-0.358, 3.88, 12.538], [-7.265, 6.584, 12.422], [-1.832, 8.004, 12.57], [-3.349, 3.862, 12.536], [-4.317, 6.642, 12.599], [-1.81, 1.815, 13.794], [-5.775, 8.706, 13.788], [-1.86, 5.916, 13.87], [-5.795, 4.578, 13.827], [0.628, 5.27, 15.062], [-4.316, 10.784, 15.036], [-0.379, 8.024, 15.086], [-3.326, 8.038, 15.081], [0.117, 2.479, 15.076], [-1.845, 3.874, 15.112], [-5.79, 6.634, 15.096], [-3.82, 5.251, 15.126], [-1.841, 5.95, 16.441], [-5.771, 8.731, 16.403], [-1.842, 1.789, 16.415], [-5.781, 4.559, 16.421], [-0.378, 3.866, 17.728], [-4.304, 6.645, 17.723], [-7.242, 6.649, 17.716], [-3.316, 3.87, 17.732], [0.115, 6.642, 17.731], [-3.816, 9.422, 17.719], [-1.849, 8.033, 17.729], [2.068, 5.258, 17.719], [-5.768, 4.569, 19.028], [-1.856, 1.781, 19.04], [-1.859, 5.95, 19.033], [-5.767, 8.73, 19.036], [-0.387, 8.016, 20.387], [-4.305, 10.797, 20.371], [0.603, 5.258, 20.376], [-3.312, 8.051, 20.37], [-3.807, 5.255, 20.343], [0.112, 2.484, 20.354], [-5.765, 6.659, 20.341], [-1.851, 3.854, 20.367]]}}], "notes_on_the_results": {"notes": ["in its cell the two crystals have mixed, so the interface isn't abrupt: the barrier there is that of the mixed layer found, and not of the contact's own crystal and face, and the interface energy includes the heat of that reaction, as far as this thin cell and short search let it go", "the search could add or remove atoms at the chemical potentials given, as if from a reservoir, and the interface energy includes what that gained; had the two crystals been their only source, with pure elements left over, the same cells would give 0.45 J/m², or less if those elements reacted in turn"]}, "run_times": ["structure search with the learned potential PET-MAD (143 atoms): 763 s on 16 vCPUs (AMD EPYC).", "r²SCAN relaxation in our DFT code (143 atoms): 202 s on 16 vCPUs (AMD EPYC).", "r²SCAN single point in our DFT code (143 atoms): 1,078 s on 16 vCPUs (AMD EPYC)."]}